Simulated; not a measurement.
{"formula": "NbSeO5", "space_group": "P1", "property": "dielectric response", "method": {"name": "r²SCAN perturbation theory for the field, and r²SCAN+rVV10 finite displacements for the vibrations, at 0 K", "program": "dft", "known_error": "In our tests against measurements, in r²SCAN, electronic permittivities under 5, in transition metals' compounds, were typically 10% off (4 crystals), and static ones from 20 to 40 were 16% off (20, mostly measured at room temperature)."}, "notes": ["The indices and the reflectance, at normal incidence, hold well below the gap and above the vibrations, and the polarisability is by Clausius and Mossotti's relation. A single permittivity is a mean over directions, and the single index and the reflectance follow from the mean electronic permittivity. The principal indices are listed lowest first, and the birefringence is their spread.", "Tensors have x along a and y in the plane of a and b, and a Born tensor is that of the atom at its site's listed position, with a row for each direction of the field. An element's sites are numbered in the structure's order.", "The listed frequencies are harmonic, at Γ and transverse, with each degenerate set given once. Stability away from Γ wasn't calculated.", "The static permittivity is for a cell that keeps its shape, so it leaves out any part from a piezoelectric strain.", "The remaining notes are on the crystal's structure and ground state.", "In a wide-gap oxide of Ti, V, Nb, Ta, Mo or W, the gap in r²SCAN+rVV10 is typically 0 to 15% below the measured edge of absorption, by our tests."], "values": {"static_permittivity": 22.6, "electronic_permittivity": 4.18, "ionic_permittivity": 18.4, "refractive_index": 2.04, "principal_refractive_indices": [1.871, 2.027, 2.22], "birefringence": 0.349, "reflectance_below_the_gap": 0.118, "electronic_polarisability_Å3_per_formula_unit": 11.7, "static_permittivity_tensor": [[23.4, 4.3, 8.1], [4.3, 12.3, 9.3], [8.1, 9.3, 32.1]], "electronic_permittivity_tensor": [[4.19, 0.21, 0.25], [0.21, 3.61, 0.3], [0.25, 0.3, 4.74]], "born_charges_e": [{"site": "Nb1", "mean": 7.3, "tensor": [[8.09, 1.14, -0.66], [0.39, 5.37, 0.7], [2.16, 0.96, 8.44]]}, {"site": "Nb2", "mean": 5.92, "tensor": [[4.46, -0.42, 1.39], [0.85, 4.85, 1.51], [0.04, 1.61, 8.44]]}, {"site": "Se1", "mean": 3.76, "tensor": [[4.34, 0.45, 0.41], [-0.17, 3.07, -0.09], [-0.58, -0.54, 3.85]]}, {"site": "Se2", "mean": 4.19, "tensor": [[4.49, 0.14, -0.01], [0.1, 3.96, -0.36], [-0.38, -0.19, 4.14]]}, {"site": "O1", "mean": -3.07, "tensor": [[-1.43, -0.65, -1.32], [-0.54, -1.78, -1.57], [-1.59, -2.17, -6.0]]}, {"site": "O2", "mean": -1.93, "tensor": [[-1.1, 0.67, 0.4], [0.4, -2.24, -0.69], [0.77, -1.75, -2.45]]}, {"site": "O3", "mean": -2.17, "tensor": [[-3.25, 1.86, -1.04], [0.93, -1.58, 0.21], [-1.26, 1.03, -1.69]]}, {"site": "O4", "mean": -2.05, "tensor": [[-2.93, -1.13, 1.28], [-0.66, -1.44, 0.61], [1.08, 0.78, -1.77]]}, {"site": "O5", "mean": -1.55, "tensor": [[-1.69, -0.48, 0.29], [-0.76, -1.53, 0.46], [0.61, 0.54, -1.42]]}, {"site": "O6", "mean": -1.53, "tensor": [[-1.35, -0.38, 0.24], [-0.51, -1.97, 0.53], [0.34, 0.44, -1.26]]}, {"site": "O7", "mean": -2.26, "tensor": [[-3.8, -2.41, 1.53], [-0.8, -1.39, 0.53], [1.13, 0.92, -1.58]]}, {"site": "O8", "mean": -2.08, "tensor": [[-2.61, 0.94, -1.02], [0.77, -1.65, 0.34], [-1.08, 0.46, -1.98]]}, {"site": "O9", "mean": -1.72, "tensor": [[-1.37, 0.76, 0.23], [0.64, -2.19, -0.59], [0.51, -0.93, -1.61]]}, {"site": "O10", "mean": -2.82, "tensor": [[-1.85, -0.5, -1.73], [-0.65, -1.48, -1.58], [-1.75, -1.17, -5.13]]}], "infrared_active_frequencies_cm-1": [63, 85, 108, 118, 141, 159, 163, 180, 189, 203, 213, 216, 224, 247, 273, 283, 299, 313, 323, 338, 357, 372, 395, 422, 429, 434, 453, 455, 472, 533, 621, 669, 756, 797, 842, 880, 924, 941, 985], "permittivity_that_each_adds": [0.76, 2.68, 1.77, 0.2, 0.78, 0.16, 0.73, 0.48, 3.45, 0.25, 0.55, 0.33, 0.39, 0.56, 0.15, 0.5, 0.33, 0.06, 0.07, 0.78, 0.16, 0.09, 0.19, 0.08, 0.1, 0.14, 0.05, 0.33, 0.02, 1.3, 0.25, 0.26, 0.13, 0.09, 0.18, 0.03, 0.05, 0.01, 0.01], "other_optical_frequencies_cm-1": [], "highest_polar_longitudinal_frequency_cm-1": 1001}, "structure": {"cell": {"a": 5.156, "b": 5.6, "c": 7.374, "alpha": 72.08, "beta": 69.9, "gamma": 84.29}, "sites": [["Nb", "1a", 0, 0, 0], ["Nb", "1a", 0.05, 0.9428, 0.5009], ["Se", "1a", 0.4379, 0.5808, 0.204], ["Se", "1a", 0.6074, 0.3734, 0.7203], ["O", "1a", -0.0115, 0.8737, 0.7832], ["O", "1a", 0.2018, 0.6299, 0.4163], ["O", "1a", 0.3163, 0.7763, 0.018], ["O", "1a", 0.2765, 0.2961, 0.8083], ["O", "1a", 0.3558, 0.1004, 0.4144], ["O", "1a", 0.6402, 0.674, 0.6306], ["O", "1a", 0.7037, 0.7552, 0.1838], ["O", "1a", 0.721, 0.2718, 0.9185], ["O", "1a", 0.7626, 0.239, 0.5423], ["O", "1a", 0.9804, 0.0767, 0.23]], "relaxed_in": "r²SCAN+rVV10", "starting_structure": "a calculated one from the Alexandria database"}, "ground_state": {"method": "r²SCAN+rVV10", "program": "dft", "energy_above_hull_meV_per_atom": 56, "magnetic_order": "none"}, "notes_on_the_results": {"notes": ["Of the 18.4 that the ions add to the mean permittivity, 3.45 comes from the vibration at 189 cm⁻¹ (kinetic energy 49% O, 40% Nb and 10% Se), 2.68 from that at 85 cm⁻¹ (57% Nb, 23% Se and 21% O) and 1.77 from that at 108 cm⁻¹ (48% Nb, 33% O and 19% Se). The lowest vibration that adds 0.1 or more is at 63 cm⁻¹ (85% O and 14% Se), and adds 0.76. The polar vibrations' mean frequency, weighted by what each adds and taken over inverse squares, is 137 cm⁻¹.", "The lowest optical vibration's kinetic energy is 85% O and 14% Se, and the highest one's 89% O."]}, "run_times": {"this_property": ["r²SCAN+rVV10 finite-difference Γ-point phonons with their ground state (14 atoms, 48 k-points): 3.4 min on 16 vCPUs (Intel Xeon).", "r²SCAN DFPT permittivity and Born charges with their ground state (14 atoms, 48 k-points, further k-points of its own for the field's response): 10 s on 16 vCPUs (Intel Xeon).", "Together these used 58 vCPU-minutes."]}}